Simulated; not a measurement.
{"formula": "Y3AlVS7", "space_group": "P6_3", "property": "electric field gradients and quadrupole couplings", "method": {"name": "r²SCAN", "program": "dft", "known_error": "In our tests on 74 crystals, none a known magnet or with a U, 83 quadrupole couplings lay typically 10% from the measured ones, but small ones can be far off, and in four salts with nearly degenerate d orbitals Fe's Mössbauer splittings were mostly 1.6 to 3 times too large."}, "notes": ["The gradients are for atoms at rest. Vzz is the tensor's principal value of largest size. A coupling is the size of eQVzz/h, for the isotope's tabulated quadrupole moment Q (Stone, IAEA, INDC(NDS)-0833, 2021). A site's number counts its element's sites in the structure's order.", "The gradients are those of the magnetic state, whose order, uneven filling of the orbitals or slight distortion can give a site a gradient or an asymmetry that the structure's symmetry forbids. Where it makes a site's atoms differ, the largest is given. An NQR line leaves out the hyperfine field of that order, which would split it.", "The remaining notes are on the crystal's structure and ground state.", "r²SCAN can choose the wrong magnetic order, or give one to a crystal that really has none."], "caution": "The crystal's structure or ground state is in some doubt; see the notes after the results.", "structure": {"cell": {"a": 9.629, "c": 6.156}, "sites": [["Y", "6c", 0.1535, 0.3789, 0], ["Al", "2b", "1/3", "2/3", 0.4254], ["V", "2a", 0, 0, 0.3406], ["S", "2b", "1/3", "2/3", 0.788], ["S", "6c", 0.0919, 0.5712, 0.2707], ["S", "6c", 0.1029, 0.2365, 0.5932]], "relaxed_in": "r²SCAN", "starting_structure": "a guess, made by putting other elements into another crystal's structure, and relaxing or resizing it with learned potentials"}, "values": {"sites": {"Y": {"Vzz_1e21_V_per_m2": -5.92, "asymmetry": 0.14}, "Al": {"Vzz_1e21_V_per_m2": -0.21, "asymmetry": 0.0, "Vzz_axis": "along c (towards a neighbouring S)", "isotope": "27Al", "quadrupole_coupling_size_MHz": 0.758, "highest_NQR_line_MHz": 0.227}, "V": {"Vzz_1e21_V_per_m2": -0.81, "asymmetry": 0.0, "isotope": "51V", "quadrupole_coupling_size_MHz": 1.02, "highest_NQR_line_MHz": 0.218}, "S1": {"Vzz_1e21_V_per_m2": 4.51, "asymmetry": 0.0, "isotope": "33S", "quadrupole_coupling_size_MHz": 7.57, "highest_NQR_line_MHz": 3.78}, "S2": {"Vzz_1e21_V_per_m2": 2.15, "asymmetry": 0.28, "isotope": "33S", "quadrupole_coupling_size_MHz": 3.6, "highest_NQR_line_MHz": 1.82}, "S3": {"Vzz_1e21_V_per_m2": 1.94, "asymmetry": 0.74, "isotope": "33S", "quadrupole_coupling_size_MHz": 3.25, "highest_NQR_line_MHz": 1.77}}}, "ground_state": {"method": "r²SCAN", "program": "dft", "energy_above_hull_meV_per_atom": 0, "magnetic_order": "antiferromagnetic"}, "notes_on_the_results": {"notes": ["By Löwdin's projections, Al's p orbital along the axis of Vzz holds 0.57 electrons, and the two across it 0.54 each on average. These counts move charge from anions to cations, so they compare only between sites with like neighbours, and to about 0.03 electron. In our tests an imbalance of under 0.2 electron followed the gradient poorly.", "The remaining notes are on the crystal's structure and ground state.", "Without a U, the gap in r²SCAN of a compound with moments on an open d shell can be several times too narrow."]}, "run_times": {"this_property": ["r²SCAN single point with electric field gradients (24 atoms, 96 k-points, spin-polarised): 44 s on 16 vCPUs (AMD EPYC).", "r²SCAN single point (24 atoms, 96 k-points, spin-polarised): 43 s on 16 vCPUs (AMD EPYC).", "Together these used 23 vCPU-minutes."]}}